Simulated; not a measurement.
{"formula": "Cr3SnN", "space_group": "P-4m2", "property": "altermagnetism and spin splitting", "method": {"name": "r²SCAN", "program": "dft", "known_error": "Its classing of a given order agreed with a second analysis for all 137 antiferromagnets in our tests, so it is as sure as the calculated order and structure."}, "notes": ["The values leave out spin–orbit coupling.", "The remaining notes are on the crystal's structure and ground state.", "A non-collinear magnetic order, of which none was calculated, may be lower.", "r²SCAN can give a metal moments that are too large, or that the real one lacks, and can choose the wrong order.", "r²SCAN's large moments on Cr made several metals' volumes over 5% too large in our tests.", "r²SCAN puts the magnetic metals Cr, Fe and Co too low in energy beside many of their compounds, so this crystal's energy above the hull may be too high."], "caution": "The crystal's structure or ground state is in some doubt; see the notes after the results.", "structure": {"cell": {"a": 4.145, "c": 4.035}, "sites": [["Cr", "1a", 0, 0, 0], ["Cr", "2g", 0, 0.5, 0.4602], ["Sn", "1b", 0.5, 0.5, 0], ["N", "1d", 0, 0, 0.5]], "relaxed_in": "r²SCAN", "starting_structure": "a calculated one from the Materials Project"}, "values": {"is_altermagnet": false, "largest_spin_moment_within_a_sphere_μB": 2.69}, "ground_state": {"method": "r²SCAN", "program": "dft", "energy_above_hull_meV_per_atom": 103, "magnetic_order": "antiferromagnetic", "kind_of_order_is_decided_in_this_method": false}, "notes_on_the_results": {"notes": ["In the calculated order, spins are opposed in all of the Cr1–Cr2 pairs at 2.78 Å and in all of the Cr2–Cr2 pairs at 2.95 Å. An element's sites are numbered as they come in the structure. The real crystal's pattern can be another.", "It isn't an altermagnet, since a translation takes one spin's atoms to the other's, which makes the two spins' bands the same at every k-point. None of the orders that were searched is one.", "The remaining notes are on the crystal's structure and ground state.", "The crystal's relaxation began in space group Pm-3m with 5 atoms in the primitive cell, and didn't keep that symmetry.", "The magnetic order is undecided, since the lowest states are too close to rank with confidence."]}}